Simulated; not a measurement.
{"formula": "V2WO8", "space_group": "Cm", "property": "point defect", "of": {"defect": "O vacancy", "site": ["O", "2a", 0.0007, 0, 0.6158]}, "method": {"name": "DD-RSH-CAM supercell at one k-point, with the atoms held where r²SCAN left them after a search in PBEsol, and corrected for its size", "program": "Our DFT code for the hybrid's energies, with VASP 6.6.1 for the search and the defect's orbitals, our DFT code for the band gap and the permittivities, and pydefect 0.10.1 for the correction", "known_error": "Seven anion vacancies' levels were 0.2 eV from measured ones on average. Those checks against measurement, and any on this hybrid's levels in the notes, took its energies from VASP, and weren't repeated with our DFT code's, which are used here."}, "notes": ["The remaining notes are on the crystal's structure and ground state.", "The gap in r²SCAN is typically 20 to 30% too narrow, by our tests."], "caution": "Some of these results are doubtful; see the notes after them.", "values": {"host_band_gap_eV": 3.74, "stable_charges": [2, 1, 0], "further_charges_may_be_stable": true, "transition_levels": [{"charges": "+2/+1", "above_valence_band_eV": 1.89, "below_conduction_band_eV": 1.86}, {"charges": "+1/0", "above_valence_band_eV": null, "below_conduction_band_eV": null}]}, "structure": {"cell": {"a": 18.967, "b": 3.665, "c": 4.107, "beta": 90.12}, "sites": [["V", "2a", 0, 0, 0], ["V", "2a", 0.3792, 0, 0.2066], ["W", "2a", 0.1899, 0, 0.0252], ["O", "2a", 0.0007, 0, 0.6158], ["O", "2a", 0.0908, 0, 0.0978], ["O", "2a", 0.1898, 0, 0.6052], ["O", "2a", 0.2884, 0, 0.1023], ["O", "2a", 0.3777, 0, 0.5907], ["O", "2a", 0.4806, 0, 0.0955], ["O", "2a", 0.6894, 0, 0.1147], ["O", "2a", 0.8981, 0, 0.112]], "relaxed_in": "r²SCAN", "starting_structure": "a calculated one from the Alexandria database"}, "ground_state": {"method": "r²SCAN", "program": "our DFT code", "energy_above_hull_meV_per_atom": 25, "magnetic_order": "none"}, "notes_on_the_results": {"notes": ["Charges from +2 to 0 were calculated, in a supercell of 99 atoms whose images lie 11.0 Å apart. There, at one mean-value k-point, away from Γ, VASP relaxed six defect structures with PBEsol, and then, with r²SCAN, the best at each charge that the defect held. A relaxation stops, often at its first step in the second functional, once it is predicted to gain under 4 meV more in the first or 8 meV in the second, and that gain is counted. One that runs out of steps may have up to 50 meV left. The size correction (after Kumagai and Oba) uses a static permittivity of 6 to 127 by axis. Of three sites it is on the one that is lowest at a charge of +2, by 1.14 and 2.23 eV in PBEsol. Its other charges were started only there, and on another site its levels may differ. Of the eight sites that O has, only three were calculated.", "VASP then ran DD-RSH-CAM on two of the defect's structures and on the perfect cell, with the atoms held. Those are the states that were stable in r²SCAN or might become so, and the hybrid hasn't tested any other charge. The valence-band top is the perfect cell's highest level, moved by r²SCAN's step from its k-point to the true top, and the gap of 3.7 eV is DD-RSH-CAM's by our DFT code. These values leave out spin–orbit coupling, which hardly changes the ground state's gap. DD-RSH-CAM's share of exact exchange falls from 100% at short range to 19% at long range, which is the inverse of the crystal's electronic permittivity, and is half way between at 0.4 Å. Where a band edge is made of d levels whose shell isn't full, DD-RSH-CAM's gap can be far too wide: by 1 to 3 eV in the monoxides from MnO to NiO (Liu et al., 2020, J. Phys.: Condens. Matter 32, 015502). In our tests it is 0.7 eV too wide in TiO₂, whose shell is empty, and in LiCoO₂, whose cobalt has no moment, it is 6.5 eV where HSE06 gives 4.2. Our DFT code then ran each of VASP's DD-RSH-CAM supercells again, with its own PAW files, starting from VASP's spins, and sought no other spin. The hybrid's energies and forces, the potentials for its size corrections and the perfect cell's levels are all our DFT code's. VASP's runs give only the shapes and heights of the defect's orbitals, which decide whether a state counts, and the atoms' shares of the spin.", "As the Fermi level rises through the gap, the defect's charge goes from +2 to +1, then 0. (+2/+1) lies 1.89 eV above the valence-band top and 1.86 eV below the conduction-band bottom. (+1/0) isn't settled: at a charge of 0, a further electron may well be held like the one before it, but this method can't show by how much. It isn't known whether the defect can turn negative.", "Counting from the valence-band top, the study from r²SCAN's energies, in HSE06's gap of 2.7 eV, has (+2/+1) at 2.40 eV; (+1/0) not settled. That puts (+2/+1) 0.27 eV below HSE06's conduction-band bottom. That study's energy at a charge of +1 isn't plain r²SCAN's, whose self-interaction tends to spread a carrier. The trapped electron's energy is taken from its orbital, as calculated in the same structure without that carrier.", "At a charge of +2, its nearest V (at first 1.58 Å away) moves about 0.85 Å outwards. At a charge of +1, with one unpaired electron and 69% of the atoms' spin on one V, its nearest V (at first 1.58 Å away) moves about 0.85 Å outwards.", "At a charge of +1, DD-RSH-CAM leaves a force of 6.7 eV/Å, net of any in the perfect cell, on an atom, so that state might gain up to some tenths of an eV by relaxing."]}, "run_times": {"this_property": ["Our DFT code, r²SCAN DFPT permittivity and Born charges with their ground state (11 atoms, 100 k-points, further k-points of its own for the field's response): 15 s on 16 vCPUs (AMD EPYC).", "Our DFT code, RPA@r²SCAN dielectric matrix at one q-point with its ground state (11 atoms, 6 k-points, 1,281 empty bands, 150 eV screening cutoff): 37 s on 16 vCPUs (AMD EPYC).", "Our DFT code, DD-RSH-CAM single point (11 atoms, 64 k-points): 71 s on 16 vCPUs (AMD EPYC).", "Our DFT code, DD-RSH-CAM's screened stand-in single point with band energies (11 atoms, 64 k-points, bands at 5 k-points): 1.7 min on 16 vCPUs (AMD EPYC).", "Our DFT code, r²SCAN single point (11 atoms, 60 k-points): 7 s on 4 vCPUs (AMD EPYC).", "Our DFT code, HSE06 single point with band energies (11 atoms, 64 k-points, bands at 5 k-points): 89 s on 16 vCPUs (AMD EPYC).", "Our DFT code, r²SCAN single point with band energies (11 atoms, 189 k-points, bands at 4 k-points): 16 s on 4 vCPUs (AMD EPYC).", "Our DFT code, r²SCAN DFPT Γ-point phonons, permittivity and Born charges with their ground state (11 atoms, 100 k-points, further k-points of its own for the field's response): 35 s on 16 vCPUs (AMD EPYC).", "Our DFT code, r²SCAN DFPT Γ-point phonons with their ground state (11 atoms, 432 k-points): 59 s on 16 vCPUs (AMD EPYC).", "pydefect, finite-size charge corrections, 15 runs: 2 to 9 s each on 4 vCPUs, summing to 66 s.", "Our DFT code, DD-RSH-CAM single point of a supercell, 3 runs (1 k-point): from 12 min (99 atoms) to 36 min (98 atoms, spin-polarised) on 4 vCPUs (Intel Xeon), summing to 64 min.", "Its runs, timed or not, include those on the perfect crystal, and the semilocal search for the defect's structures."]}}